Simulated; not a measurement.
{"what": "The passage of one O₂ molecule from the gas through monolayer 1H-MoS₂ with two S vacancies, one in each face and as close as they can be.", "series": ["Gases through monolayer 1H-MoS₂ with two S vacancies, one in each face and as close as they can be (the gas changes)", "O₂ through openings in monolayer 1H-MoS₂ (the opening changes)", "O₂ through sheets with two chalcogen vacancies, one in each face and as close as they can be (the sheet changes)"], "method": "Plane-wave PAW DFT in VASP 6.6.1, with Gaussian smearing of 0.01 eV, and a correction of the energy for the cell's dipole. Structures, and every value that names no other method, are from r²SCAN+rVV10 on Γ alone, at its own lattice constant. Structures, paths and vibrations are on quicker settings (450 eV, coarser grids and softer datasets), and the values under energies are single points at 500 eV. At each minimum and top the next lower total moment was tried too. So was the next higher, if the free guest and the empty sheet have that much, if moments were opposed, or if the gap for turning a spin was under 1.2 eV. Where a low-lying state had two or more unpaired electrons on separate atoms, one start with those opposed was tried as well. The values of HSE06+D3(BJ), rev-vdW-DF2, RPBE+D3(0) are single points at those structures, from r²SCAN+rVV10's lowest spin state and any of another total within 0.4 eV, and not their own minima or saddles. D3 is added by the library dftd3, with no three-body term. Each value under energies includes the change that r²SCAN+rVV10 gave on a shifted 2×2 k-mesh. The periodic cell is neutral, with one guest, and the sheet free-standing, with no substrate or field. Spin is collinear, with no spin–orbit coupling. Energies are static, with no zero-point or thermal terms, except where they say so.", "search": "The learned potential PET-MAD-S 1.6 proposed the structures. It relaxed the gas from 36 random places and turns within the sheet, each at a fixed height and within 2.0 Å of the defect's middle, and from ten above it. From 4 of the lowest of those in which the gas and the sheet stayed whole, it pulled the gas out to both sides, which gave no whole way through. For its well, r²SCAN+rVV10 also relaxed the gas from just over that middle, in two turns. Minima were relaxed in r²SCAN+rVV10 with every atom free and the cell fixed. No way was tried on which the gas comes out in pieces or changes atoms with the sheet, and reactions weren't searched for, so a lower route or minimum may exist.", "lab_check": "This kind missed four of its five marks against measurements, in r²SCAN+rVV10, one of them only for want of two rates. The barriers out of bilayer silica's cage for Ar, Kr and Xe are 1% under, 11% over and 22% over those that we infer from release temperatures on Ru (Zhong et al., Adv. Funct. Mater. 29, 1806583), so their rise from Ar to Xe is 57% too steep. Ten wells on graphene are 19% deeper in all than values scaled from graphite's, and neon's twice as deep. Three wells' heights are within 4%. Of twelve measured limits on rates through perfect sheets, ten are met, and for two we have no rate. We found no measured barrier for a known vacancy, boundary or hole, so those are unchecked.", "known_errors": "The search can miss a lower path or minimum. Eight random cases were searched again, harder and from another seed: seven gave the same within 2 meV, and one a top 16% higher. In cells 1.8 times as large, three cases on graphene and h-BN had tops and wells within 7%. The other functionals are at the main one's lattice constant, so part of their spread is strain. In graphene and h-BN, RPBE gains about 0.8 eV for each Å by which the sheet's bonds lengthen in all, which can be most of a low barrier, and rev-vdW-DF2 a third of that. On the chalcogenides that turns the relaxations' noise into up to 0.01 eV, or all of helium's well. ", "definitions": "Energies count from the free, relaxed gas and the empty sheet, unless they say otherwise. The path runs from above the sheet to below it. A height is that of the gas's centre of mass over the sheet's middle plane, as that lies about the opening. A well is a minimum in which the gas is whole, and none of its atoms lies within 1.2 times their covalent radii's sum of one of the sheet's. A minimum that fails that test counts as bonded, but for a noble gas's. The energy that is simply called the well's is that of the lowest before the path's first hump, or where the faces are alike, of any deeper one after its last, whose mirror image would come first. One within the opening is any between the first and last humps, and can lie outside the sheet. The contacts are the shortest, and the tightest for the atoms' covalent radii, and needn't be whole shells. An element's widening is the mean move, away from the gas and within the sheet's plane, of its atom that is nearest to the gas and any up to 0.3 Å further. A tilt is the angle of the molecule's axis from the upward normal.", "empty_sheet": {"cell": "Mo27S52", "lattice_constant_A": 3.176, "faces_are_alike": true, "widest_straight_channel_radius_to_the_nuclei_A": 1.73, "cell_moment_muB": 0, "gap_between_the_cells_levels_at_Γ_eV": {"r²SCAN+rVV10": 1.19, "HSE06+D3(BJ)": 1.69}, "about": "It was relaxed from the lowest form that an earlier search, in our DFT code, had found from starts near the plain cut. One whose atoms have hopped to other sites could be lower.", "largest_move_as_the_opening_relaxed_A": 0.19}, "free_gas": {"bonds_A": ["O–O 1.223"], "moment_muB": {"r²SCAN+rVV10": 2.0, "HSE06+D3(BJ)": 2.0, "rev-vdW-DF2": 2.0, "RPBE+D3(0)": 2.0}}, "outcome": "There is no barrier to give, as the learned potential found no way on which the gas came through whole and left the sheet's atoms in their places. DFT didn't test that. The search met a minimum in which the gas has broken, 8.67 eV under the free gas in r²SCAN+rVV10, which includes any change in the sheet's own form. The barrier to that wasn't calculated.", "energies": {"well_over_the_free_gas_eV": {"r²SCAN+rVV10": -0.166, "HSE06+D3(BJ)": -0.151, "rev-vdW-DF2": -0.15, "RPBE+D3(0)": -0.136}, "bonded_minimum_over_the_free_gas_eV": {"r²SCAN+rVV10": -8.67, "HSE06+D3(BJ)": -8.44, "rev-vdW-DF2": -8.51, "RPBE+D3(0)": -7.69}}, "agreement": {"well_over_the_free_gas": "The 4 functionals span 0.030 eV (18% of r²SCAN+rVV10's value), and agree on the sign."}, "well": {"height_A": 3.87, "from_the_axis_A": 0.38, "tilt_degrees": 59, "own_bonds_A": ["O–O 1.226"], "closest_contacts_A": ["O to Mo 3.86", "O to Mo 3.96", "O to Mo 3.96", "O to S 3.50", "O to S 3.51", "O to S 3.54"], "bader_charge_e": -0.04, "largest_move_of_a_sheet_atom_A": 0.0, "cell_moment_muB": {"r²SCAN+rVV10": 2.0, "HSE06+D3(BJ)": 2.0, "rev-vdW-DF2": 2.0, "RPBE+D3(0)": 2.0}, "gap_between_the_cells_levels_at_Γ_eV": {"r²SCAN+rVV10": 1.18, "HSE06+D3(BJ)": 1.68}}, "bonded_minimum": {"height_A": 0.0, "from_the_axis_A": 0.0, "tilt_degrees": 0, "own_bonds_A": ["O–O 2.366"], "closest_contacts_A": ["O to Mo 2.07", "O to Mo 2.07", "O to Mo 2.07", "O to Mo 2.07", "O to Mo 2.07", "O to Mo 2.07"], "bader_charge_e": -2.04, "largest_move_of_a_sheet_atom_A": 0.06, "cell_moment_muB": 0, "gap_between_the_cells_levels_at_Γ_eV": {"r²SCAN+rVV10": 1.64, "HSE06+D3(BJ)": 2.07}}, "structures": {"about": "Cartesian positions in Å, from r²SCAN+rVV10, of the guest and then of 24 of the sheet's atoms about its way.", "cell": [[14.29, 8.25, 0.0], [-14.29, 8.25, 0.0], [0.0, 0.0, 17.0]], "empty": ["Mo 3.12 -1.80 0.00", "Mo 1.42 0.82 0.00", "S 3.05 0.02 1.56", "S 3.05 0.02 -1.56", "Mo -1.42 0.82 0.00", "Mo -3.15 3.62 0.00", "S -1.54 2.63 1.56", "S -1.54 2.63 -1.56", "Mo 0.00 3.60 0.00", "S 1.54 2.63 1.56", "S 1.54 2.63 -1.56", "Mo -1.56 -4.54 0.00", "Mo -3.12 -1.80 0.00", "S -1.51 -2.65 1.56", "S -1.51 -2.65 -1.56", "Mo 1.56 -4.54 0.00", "Mo 0.00 -1.64 0.00", "S 1.51 -2.65 1.56", "S 1.51 -2.65 -1.56", "S -4.73 -2.73 1.55", "S -4.73 -2.73 -1.55", "Mo -4.72 0.92 0.00", "S -3.05 0.02 1.56", "S -3.05 0.02 -1.56"], "well": ["O -0.79 -0.44 4.19", "O 0.12 0.08 3.56", "Mo 3.12 -1.80 0.00", "Mo 1.42 0.82 0.00", "S 3.05 0.02 1.55", "S 3.05 0.02 -1.56", "Mo -1.42 0.82 0.00", "Mo -3.15 3.62 0.00", "S -1.54 2.63 1.55", "S -1.54 2.63 -1.56", "Mo 0.00 3.60 0.00", "S 1.54 2.63 1.55", "S 1.54 2.63 -1.56", "Mo -1.56 -4.54 0.00", "Mo -3.12 -1.80 0.00", "S -1.51 -2.65 1.55", "S -1.51 -2.65 -1.56", "Mo 1.56 -4.54 0.00", "Mo 0.00 -1.64 0.00", "S 1.51 -2.65 1.55", "S 1.51 -2.65 -1.56", "S -4.73 -2.73 1.55", "S -4.73 -2.73 -1.55", "Mo -4.72 0.92 0.00", "S -3.05 0.02 1.55", "S -3.05 0.02 -1.56"], "bonded_minimum": ["O 0.00 0.00 -1.18", "O 0.00 0.00 1.18", "Mo 3.15 -1.82 0.00", "Mo 1.47 0.85 0.00", "S 3.11 0.01 1.56", "S 3.10 0.02 -1.55", "Mo -1.47 0.85 0.00", "Mo -3.16 3.64 0.00", "S -1.57 2.68 1.56", "S -1.57 2.68 -1.55", "Mo 0.00 3.63 0.00", "S 1.57 2.68 1.56", "S 1.57 2.68 -1.55", "Mo -1.57 -4.56 0.00", "Mo -3.15 -1.82 0.00", "S -1.54 -2.70 1.55", "S -1.54 -2.70 -1.56", "Mo 1.57 -4.56 0.00", "Mo 0.00 -1.70 0.00", "S 1.54 -2.70 1.56", "S 1.54 -2.70 -1.56", "S -4.74 -2.74 1.56", "S -4.74 -2.74 -1.56", "Mo -4.73 0.92 0.00", "S -3.11 0.01 1.56", "S -3.11 0.01 -1.56"]}, "run_times": ["r²SCAN+rVV10 relaxations of the perfect sheet's unit in VASP, at eight lattice constants (3 atoms): 1,317 s on 8 vCPUs (AMD EPYC).", "r²SCAN+rVV10 relaxation in VASP, with any trials of other spin states, 6 runs (79 to 81 atoms): 935 to 17,012 s each on 32 vCPUs (AMD EPYC, Intel Xeon).", "r²SCAN+rVV10 relaxation in VASP, with any trials of other spin states (2 atoms): 500 s on 8 vCPUs (AMD EPYC).", "a search for resting places and paths, by the learned potential PET-MAD-S 1.6 (81 atoms): 424 s on 8 vCPUs (Intel Xeon).", "single points in VASP, with any trials of other spin states, by r²SCAN+rVV10, rev-vdW-DF2, RPBE+D3(0), 3 runs (79 to 81 atoms): 3,949 to 14,515 s each on 16 vCPUs (AMD EPYC, Intel Xeon).", "single points in VASP, with any trials of other spin states, by r²SCAN+rVV10, HSE06+D3(BJ), 3 runs (79 to 81 atoms): 2,444 to 8,369 s each on 32 vCPUs (AMD EPYC, Intel Xeon).", "the guest's vibrations by finite differences, in r²SCAN+rVV10, in VASP (2 atoms): 1,235 s on 8 vCPUs (AMD EPYC).", "single points in VASP, with any trials of other spin states, by r²SCAN+rVV10, rev-vdW-DF2, RPBE+D3(0) (2 atoms): 970 s on 8 vCPUs (Intel Xeon).", "single points in VASP, with any trials of other spin states, by r²SCAN+rVV10, HSE06+D3(BJ) (2 atoms): 461 s on 8 vCPUs (AMD EPYC).", "single points in VASP, with any trials of other spin states, by r²SCAN+rVV10 (2 atoms): 155 s on 8 vCPUs (AMD EPYC)."]}